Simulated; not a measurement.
{"series": "Wet etching by HCl, with 3 further water molecules: M(OSiH₃)₂(OH)–OSiH₃", "what_changes": "the element M", "about": "These values are gathered from the members' own records, and the series may have further members that aren't given here. A pair of members is compared in the methods that have both. The methods disagree on it if two put it in opposite orders, each by more than any stated margin, and it's otherwise too close to tell if one is within that margin. Signs are counted likewise. A percentage is null where the mean size is within the margin. Agreement between methods doesn't show that they're right.", "quantities": [{"quantity": "the free-energy barrier at 25 °C, in kJ/mol, as the largest rise from the separate reactants, their complex or an intermediate", "methods_and_checks": ["Each cluster is a free molecule, whose name gives the bond that breaks after a dash, or as atoms 1 and 2 of its SMILES, and one step's rate isn't a film's etch rate. The functionals' values are def2-TZVPD single points by PySCF 2.15.1, in SMD water unless another continuum is named, on B3LYP-D4's structures, which a learned potential proposed, and with B3LYP-D4's vibrations. Any CCSD(T) is Psi4 1.11's DLPNO, with MP2's correction to the basis limit and ωB97M-V's solvation. The separate reactants are the cluster alone, and the etchant with its waters, each at 1 mol/L but for water, which is pure. Every method's barrier is along the path whose top is the lowest found by ωB97M-V, though it may start from a minimum beside that path, and every method's highest free energy is on that same path, which needn't be the lowest by the other methods. These calculations missed their check against measurements. ωB97M-V's barriers are 13 kJ/mol (17%) off on average for molecules in water, and order 49 of 53 clearly different pairs rightly, but its differences are about as far off as the measured ones are large. Against films' etch rates it's 27 kJ/mol (30%) off for Si, Ge and their compounds, and 44 (54%) too low for metals' oxides. It orders only 24 of 35 clear pairs of films rightly, and wrongly makes nitride faster than silica in dilute HF, and Ge slower than Si in H₂O₂.", "The etchant's parts start together, and the cost of bringing them together from a dilute bath is left out.", {"for": ["Ti(OSiH₃)₂(OH)–OSiH₃", "Zr(OSiH₃)₂(OH)–OSiH₃", "Hf(OSiH₃)₂(OH)–OSiH₃"], "about": "A metal starts with at most four neighbours here, fewer than it has in many solids, and so may react far more easily than its film. Its levels include its uptake of water, which is taken to be fast, so they aren't like for like with a nonmetal's. It can take up only the case's own few waters, which it shares with any second metal, so it may still have too few."}], "members": [{"member": "Si(OSiH₃)₂(OH)–OSiH₃", "note": "Direct. Its zero leaves out the coming together of Cl⁻ and H₃O⁺ from a dilute bath, whose free energy is +22 kJ/mol by ωB97M-V at 1 mol/L, from three waters round each.", "ωB97M-V": 87.1, "PBE0-D3(BJ)": 95.5, "r²SCAN-D4": 96.5, "LC-ωPBE-D3(BJ)": 89.5, "ωB97M-V in C-PCM": 87.2}, {"member": "Ti(OSiH₃)₂(OH)–OSiH₃", "note": "Binding first. Its zero leaves out the coming together of Cl⁻ and H₃O⁺ from a dilute bath, whose free energy is +22 kJ/mol by ωB97M-V at 1 mol/L, from three waters round each.", "ωB97M-V": 56.4, "PBE0-D3(BJ)": 48.6, "r²SCAN-D4": 53.1, "LC-ωPBE-D3(BJ)": 50.3, "ωB97M-V in C-PCM": 61.6}, {"member": "Zr(OSiH₃)₂(OH)–OSiH₃", "note": "Binding first. Its zero leaves out the coming together of Cl⁻ and H₃O⁺ from a dilute bath, whose free energy is +22 kJ/mol by ωB97M-V at 1 mol/L, from three waters round each. Its record lists a doubt.", "ωB97M-V": 52.6, "PBE0-D3(BJ)": 64.7, "r²SCAN-D4": 62.3, "LC-ωPBE-D3(BJ)": 57.0, "ωB97M-V in C-PCM": 62.9}, {"member": "Hf(OSiH₃)₂(OH)–OSiH₃", "note": "Binding first. Its zero leaves out the coming together of Cl⁻ and H₃O⁺ from a dilute bath, whose free energy is +22 kJ/mol by ωB97M-V at 1 mol/L, from three waters round each.", "ωB97M-V": 62.4, "PBE0-D3(BJ)": 74.5, "r²SCAN-D4": 71.3, "LC-ωPBE-D3(BJ)": 66.4, "ωB97M-V in C-PCM": 60.2}], "agreement": {"margin": 4.0, "all methods": {"on_each_member's_sign": {"agree": 4, "disagree": 0}, "on_each_pair's_order": {"agree": 3, "disagree": 0, "too_close_to_tell": 3}}, "PBE0-D3(BJ) against ωB97M-V": {"on_each_member's_sign": {"agree": 4, "disagree": 0}, "on_each_pair's_order": {"agree": 5, "disagree": 0, "too_close_to_tell": 1}, "mean_difference": 6.2, "mean_absolute_difference_as_percent_of_the_mean_size": 15.6, "mean_absolute_difference_in_changes_between_members_as_percent_of_their_mean_size": 57.9}, "r²SCAN-D4 against ωB97M-V": {"on_each_member's_sign": {"agree": 4, "disagree": 0}, "on_each_pair's_order": {"agree": 5, "disagree": 0, "too_close_to_tell": 1}, "mean_difference": 6.18, "mean_absolute_difference_as_percent_of_the_mean_size": 12.1, "mean_absolute_difference_in_changes_between_members_as_percent_of_their_mean_size": 36.1}, "LC-ωPBE-D3(BJ) against ωB97M-V": {"on_each_member's_sign": {"agree": 4, "disagree": 0}, "on_each_pair's_order": {"agree": 5, "disagree": 0, "too_close_to_tell": 1}, "mean_difference": 1.18, "mean_absolute_difference_as_percent_of_the_mean_size": 6.5, "mean_absolute_difference_in_changes_between_members_as_percent_of_their_mean_size": 30.2}, "ωB97M-V in C-PCM against ωB97M-V": {"on_each_member's_sign": {"agree": 4, "disagree": 0}, "on_each_pair's_order": {"agree": 3, "disagree": 0, "too_close_to_tell": 3}, "mean_difference": 3.35, "mean_absolute_difference_as_percent_of_the_mean_size": 6.9, "mean_absolute_difference_in_changes_between_members_as_percent_of_their_mean_size": 38.9}}}, {"quantity": "the path's highest free energy above the separate reactants at 25 °C, in kJ/mol", "methods_and_checks": ["Each cluster is a free molecule, whose name gives the bond that breaks after a dash, or as atoms 1 and 2 of its SMILES, and one step's rate isn't a film's etch rate. The functionals' values are def2-TZVPD single points by PySCF 2.15.1, in SMD water unless another continuum is named, on B3LYP-D4's structures, which a learned potential proposed, and with B3LYP-D4's vibrations. Any CCSD(T) is Psi4 1.11's DLPNO, with MP2's correction to the basis limit and ωB97M-V's solvation. The separate reactants are the cluster alone, and the etchant with its waters, each at 1 mol/L but for water, which is pure. Every method's barrier is along the path whose top is the lowest found by ωB97M-V, though it may start from a minimum beside that path, and every method's highest free energy is on that same path, which needn't be the lowest by the other methods. These calculations missed their check against measurements. ωB97M-V's barriers are 13 kJ/mol (17%) off on average for molecules in water, and order 49 of 53 clearly different pairs rightly, but its differences are about as far off as the measured ones are large. Against films' etch rates it's 27 kJ/mol (30%) off for Si, Ge and their compounds, and 44 (54%) too low for metals' oxides. It orders only 24 of 35 clear pairs of films rightly, and wrongly makes nitride faster than silica in dilute HF, and Ge slower than Si in H₂O₂.", "The etchant's parts start together, and the cost of bringing them together from a dilute bath is left out.", {"for": ["Ti(OSiH₃)₂(OH)–OSiH₃", "Zr(OSiH₃)₂(OH)–OSiH₃", "Hf(OSiH₃)₂(OH)–OSiH₃"], "about": "A metal starts with at most four neighbours here, fewer than it has in many solids, and so may react far more easily than its film. Its levels include its uptake of water, which is taken to be fast, so they aren't like for like with a nonmetal's. It can take up only the case's own few waters, which it shares with any second metal, so it may still have too few."}], "members": [{"member": "Si(OSiH₃)₂(OH)–OSiH₃", "ωB97M-V": 87.1, "PBE0-D3(BJ)": 95.5, "r²SCAN-D4": 96.5, "LC-ωPBE-D3(BJ)": 89.5, "ωB97M-V in C-PCM": 87.2}, {"member": "Ti(OSiH₃)₂(OH)–OSiH₃", "ωB97M-V": 28.7, "PBE0-D3(BJ)": 36.7, "r²SCAN-D4": 33.1, "LC-ωPBE-D3(BJ)": 29.1, "ωB97M-V in C-PCM": 28.2}, {"member": "Zr(OSiH₃)₂(OH)–OSiH₃", "ωB97M-V": -19.4, "PBE0-D3(BJ)": 7.9, "r²SCAN-D4": -1.5, "LC-ωPBE-D3(BJ)": -10.8, "ωB97M-V in C-PCM": -33.0}, {"member": "Hf(OSiH₃)₂(OH)–OSiH₃", "ωB97M-V": -23.3, "PBE0-D3(BJ)": 4.5, "r²SCAN-D4": -5.1, "LC-ωPBE-D3(BJ)": -15.5, "ωB97M-V in C-PCM": -50.8}], "agreement": {"margin": 4.0, "all methods": {"on_each_member's_sign": {"agree": 2, "disagree": 2}, "on_each_pair's_order": {"agree": 5, "disagree": 0, "too_close_to_tell": 1}}, "PBE0-D3(BJ) against ωB97M-V": {"on_each_member's_sign": {"agree": 2, "disagree": 2}, "on_each_pair's_order": {"agree": 5, "disagree": 0, "too_close_to_tell": 1}, "mean_difference": 17.9, "mean_absolute_difference_as_percent_of_the_mean_size": 45.1, "mean_absolute_difference_in_changes_between_members_as_percent_of_their_mean_size": 20.6}, "r²SCAN-D4 against ωB97M-V": {"on_each_member's_sign": {"agree": 3, "disagree": 0, "too_close_to_tell": 1}, "on_each_pair's_order": {"agree": 5, "disagree": 0, "too_close_to_tell": 1}, "mean_difference": 12.5, "mean_absolute_difference_as_percent_of_the_mean_size": 31.5, "mean_absolute_difference_in_changes_between_members_as_percent_of_their_mean_size": 13.2}, "LC-ωPBE-D3(BJ) against ωB97M-V": {"on_each_member's_sign": {"agree": 4, "disagree": 0}, "on_each_pair's_order": {"agree": 5, "disagree": 0, "too_close_to_tell": 1}, "mean_difference": 4.8, "mean_absolute_difference_as_percent_of_the_mean_size": 12.1, "mean_absolute_difference_in_changes_between_members_as_percent_of_their_mean_size": 7.9}, "ωB97M-V in C-PCM against ωB97M-V": {"on_each_member's_sign": {"agree": 4, "disagree": 0}, "on_each_pair's_order": {"agree": 5, "disagree": 0, "too_close_to_tell": 1}, "mean_difference": -10.4, "mean_absolute_difference_as_percent_of_the_mean_size": 26.3, "mean_absolute_difference_in_changes_between_members_as_percent_of_their_mean_size": 25.3}}}, {"quantity": "the free energy of the whole reaction with the neutral reagent, between separate molecules with no explicit water at 25 °C, in kJ/mol", "methods_and_checks": ["Each cluster is a free molecule, whose name gives the bond that breaks after a dash, or as atoms 1 and 2 of its SMILES, and one step's rate isn't a film's etch rate. The functionals' values are def2-TZVPD single points by PySCF 2.15.1, in SMD water unless another continuum is named, on B3LYP-D4's structures, which a learned potential proposed, and with B3LYP-D4's vibrations. Any CCSD(T) is Psi4 1.11's DLPNO, with MP2's correction to the basis limit and ωB97M-V's solvation. The separate reactants are the cluster alone, and the etchant with its waters, each at 1 mol/L but for water, which is pure.", "Against eight measured equilibria, ωB97M-V's net reactions are 28 kJ/mol (109%) too favourable for the four in which HF replaces a borate's OH, and 6 (47%) off on average for the rest."], "members": [{"member": "Si(OSiH₃)₂(OH)–OSiH₃", "ωB97M-V": 17.0, "PBE0-D3(BJ)": 13.2, "r²SCAN-D4": 16.4, "LC-ωPBE-D3(BJ)": 17.9, "CCSD(T)": 18.9, "ωB97M-V in C-PCM": 23.0}, {"member": "Ti(OSiH₃)₂(OH)–OSiH₃", "ωB97M-V": -17.9, "PBE0-D3(BJ)": -20.9, "r²SCAN-D4": -20.5, "LC-ωPBE-D3(BJ)": -14.0, "CCSD(T)": -20.0, "ωB97M-V in C-PCM": -11.9}, {"member": "Zr(OSiH₃)₂(OH)–OSiH₃", "ωB97M-V": -19.4, "PBE0-D3(BJ)": -23.3, "r²SCAN-D4": -21.6, "LC-ωPBE-D3(BJ)": -16.1, "CCSD(T)": -20.9, "ωB97M-V in C-PCM": -16.3}, {"member": "Hf(OSiH₃)₂(OH)–OSiH₃", "ωB97M-V": -19.6, "PBE0-D3(BJ)": -23.3, "r²SCAN-D4": -21.2, "LC-ωPBE-D3(BJ)": -16.8, "CCSD(T)": -17.1, "ωB97M-V in C-PCM": -17.0}], "agreement": {"margin": 4.0, "all methods": {"on_each_member's_sign": {"agree": 4, "disagree": 0}, "on_each_pair's_order": {"agree": 3, "disagree": 0, "too_close_to_tell": 3}}, "PBE0-D3(BJ) against ωB97M-V": {"on_each_member's_sign": {"agree": 4, "disagree": 0}, "on_each_pair's_order": {"agree": 3, "disagree": 0, "too_close_to_tell": 3}, "mean_difference": -3.6, "mean_absolute_difference_as_percent_of_the_mean_size": 19.5, "mean_absolute_difference_in_changes_between_members_as_percent_of_their_mean_size": 2.5}, "r²SCAN-D4 against ωB97M-V": {"on_each_member's_sign": {"agree": 4, "disagree": 0}, "on_each_pair's_order": {"agree": 3, "disagree": 0, "too_close_to_tell": 3}, "mean_difference": -1.75, "mean_absolute_difference_as_percent_of_the_mean_size": 9.5, "mean_absolute_difference_in_changes_between_members_as_percent_of_their_mean_size": 5.9}, "LC-ωPBE-D3(BJ) against ωB97M-V": {"on_each_member's_sign": {"agree": 4, "disagree": 0}, "on_each_pair's_order": {"agree": 3, "disagree": 0, "too_close_to_tell": 3}, "mean_difference": 2.72, "mean_absolute_difference_as_percent_of_the_mean_size": 14.7, "mean_absolute_difference_in_changes_between_members_as_percent_of_their_mean_size": 8.5}, "CCSD(T) against ωB97M-V": {"on_each_member's_sign": {"agree": 4, "disagree": 0}, "on_each_pair's_order": {"agree": 3, "disagree": 0, "too_close_to_tell": 3}, "mean_difference": 0.2, "mean_absolute_difference_as_percent_of_the_mean_size": 10.8, "mean_absolute_difference_in_changes_between_members_as_percent_of_their_mean_size": 15.5}, "ωB97M-V in C-PCM against ωB97M-V": {"on_each_member's_sign": {"agree": 4, "disagree": 0}, "on_each_pair's_order": {"agree": 3, "disagree": 0, "too_close_to_tell": 3}, "mean_difference": 4.42, "mean_absolute_difference_as_percent_of_the_mean_size": 24.0, "mean_absolute_difference_in_changes_between_members_as_percent_of_their_mean_size": 11.8}}}]}